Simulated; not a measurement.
{"property": "migration barrier of a dopant or an impurity", "host": "BeO", "host_structure": "wurtzite", "guest": "Sb", "defect": "interstitial Sb", "charge": 3, "unpaired_electrons": 0, "choice_of_charge": "A rough first look in r²SCAN tried the charges +5, +3, +1 and −1. This one was taken as the lowest of those over part of the gap. It needn't be the stable one at a given Fermi level.", "definition": "The highest point of the lowest path that was found on which the guest can travel without end in at least one direction, counted from the defect's lowest form (a form is a relaxed local minimum), at a fixed charge and spin. As for diffusion in equilibrium, the path needn't pass through that form, though a guest that starts there has to get out of it first. The guest may take a host atom's site while that atom stays beside it (within 3.3 Å for the lowest form, unless the path has a lower one, and about 4.6 Å on the way, or 0.3 Å more in the larger cell). It leaves out the energy to form the defect, and any trapping at others.", "method": "Plane-wave PAW DFT in our DFT code, on the host's r²SCAN lattice, with the supercell fixed and all atoms free. Forms were relaxed from many starts and joined by climbing-image elastic bands, in r²SCAN at 420 eV, in 144 sites with one mean-value k-point. The search then went on from its low forms and hops in 432 sites with the Γ point. In all it took 221 relaxations and 193 bands in r²SCAN. r²SCAN's barrier is from single points on the deciding structures, at 520 eV with one mean-value k-point. HSE06's adds to each of those the change from r²SCAN to HSE06 in the 144-site cell, where both relaxed the forms and the bands. HSE06 had no search of its own. The barrier has no spin polarisation. Single points at 420 eV, with the searches' k-points, then tested the lowest form and the highest saddle against r²SCAN's triplet and, if that lay under 2.5 eV above, against a start with opposite spins. Warnings about magnetism can come from those. A charged cell has a uniform background, and no correction, which would nearly cancel in a barrier. There is no zero-point, thermal, spin–orbit or added dispersion term.", "known_errors": "Against measured barriers of interstitials, r²SCAN missed 13 in covalent semiconductors, mostly silicon, by 0.11 eV on average (at worst 0.75 too low); 5 of H, Li and He in TiO₂, SnO₂ and In₂O₃ by 0.42 eV on average (at worst 1.15 too low); and 10 loosely measured ones, most in nitrides, by 0.43 eV on average (at worst 1.15 too low). HSE06 did about as well. None was of a halogen or in HfO₂, ZrO₂ or Al₂O₃, and a measured barrier can include trapping or be along a harder direction. The search can miss a lower form or path. A second one, with other random starts and twice the effort, moved 3 of 97 barriers by over 0.1 eV. VASP, on the same structures, came within 0.02 eV of 18 r²SCAN barriers of closed-shell defects in hosts with a gap, on average, and 0.11 at worst.", "doubts": ["Some of these results are doubtful; see the notes after them."], "migration_barrier_eV": {"r2SCAN": 2.21, "HSE06": 2.12}, "r2SCAN_barrier_is_for_travel": "in all three dimensions, to within about 0.05 eV", "directions": {"about": "These are r²SCAN's as relaxed, and those by extent count from form A. Directions and planes are in the conventional cell, and stand for their equivalents, which together may span more dimensions than one path does. All but the lowest had a lighter search, and so are upper bounds.", "r2SCAN_barriers_by_extent_of_travel_eV": {"within the (0 0 1) plane": 2.21, "in all three dimensions": 2.23}, "if_it_never_rests_on_a_host_site": {"r2SCAN_barrier_eV": 0.47, "from_a_form_whose_r2SCAN_energy_is_eV": 1.74, "which_is": "Sb between the sites, with a displaced Be atom 2.7 Å from it. Nearest to the guest are 4 O at 1.87 to 2.26 Å."}}, "path": {"about": "Structures and energies here are r²SCAN's as relaxed, before the final single points, and energies count from form A. A letter stands for all of a form's copies by symmetry, and a hop may be taken either way. Up to five of the lowest forms are listed, with those on the path. Other atoms than those named may lie well off their sites.", "forms": {"A": {"r2SCAN_energy_eV": 0.0, "is": "Sb on a site of Be, with a displaced Be atom 3.0 Å from it. Nearest to the guest are 4 O at 2.02 to 2.18 Å."}, "B": {"r2SCAN_energy_eV": 0.04, "is": "Sb on a site of Be, with a displaced Be atom 3.0 Å from it. Nearest to the guest are 4 O at 2.01 to 2.18 Å."}, "C": {"r2SCAN_energy_eV": 0.13, "is": "Sb on a site of Be, with a displaced Be atom 3.2 Å from it. Nearest to the guest are 4 O at 2.03 to 2.14 Å."}, "D": {"r2SCAN_energy_eV": 0.18, "is": "Sb on a site of Be, with a displaced Be atom 3.1 Å from it. Nearest to the guest are 4 O at 2.01 to 2.20 Å."}, "E": {"r2SCAN_energy_eV": 0.49, "is": "Sb on a site of Be, with a displaced Be atom 2.3 Å from it. Nearest to the guest are 4 O at 1.92 to 2.03 Å and 1 Be at 2.29 Å."}, "F": {"r2SCAN_energy_eV": 1.74, "is": "Sb between the sites, with a displaced Be atom 2.7 Å from it. Nearest to the guest are 4 O at 1.87 to 2.26 Å."}, "G": {"r2SCAN_energy_eV": 1.83, "is": "Sb between the sites. Nearest to the guest are 3 O at 1.98 Å, 3 O at 2.36 to 2.37 Å and 3 Be at 2.44 to 2.45 Å."}}, "hops": [{"hop": 1, "between": ["F", "A"], "largest_moves": "Be by 2.2 Å, Sb by 1.0 Å and Be by 1.0 Å", "r2SCAN_energies_along_it_eV": [1.74, 1.79, 1.94, 1.54, 1.37, 1.21, 1.07, 0.4, 0.04, 0.0]}, {"hop": 2, "between": ["G", "F"], "largest_moves": "Be by 1.6 Å, Sb by 1.1 Å and Be by 1.0 Å", "r2SCAN_energies_along_it_eV": [1.83, 2.08, 2.21, 2.06, 1.96, 1.74], "is_the_highest": true}], "a_sequence_of_hops_that_repeats": [1, 2, 2, 1], "at_the_highest_saddle": "Nearest to the guest are 3 O at 1.87 to 2.08 Å and 1 O at 2.33 Å."}, "r2SCAN_as_relaxed_by_sites_in_the_supercell_eV": {"144": 2.17, "432": 2.21, "144, for the larger cell's form and saddle": 2.15}, "structures": {"about": "The cells are the host's r²SCAN ones. The atoms are those within 4.5 Å of the guest, in Å from it, as r²SCAN relaxed them. The saddle needn't lie beside the lowest form.", "space_group": "P6_3mc (186)", "conventional_cell_ang": [[2.69, 0.0, 0.0], [-1.345, 2.33, 0.0], [0.0, 0.0, 4.37]], "supercell_ang": [[0.0, 13.979, 0.0], [-12.106, 6.99, 0.0], [0.0, 0.0, 17.479]], "lowest_form": ["Sb 0.00 0.00 0.00", "O -1.76 -0.82 -0.56", "O -0.18 1.93 -0.57", "O -0.20 0.12 2.02", "O 1.87 -1.08 -0.31", "O -0.16 0.09 -2.63", "Be 1.25 2.52 0.06", "Be -1.55 -2.34 0.06", "Be -0.16 1.75 -2.23", "Be -1.59 -0.74 -2.23", "Be 1.13 -0.65 2.58", "Be 1.35 -2.46 -0.76", "Be 2.80 0.06 -0.76", "Be -0.17 1.73 2.37", "Be -1.58 -0.72 2.37", "Be 2.36 -1.36 1.13", "Be -1.56 2.53 0.07", "Be -2.97 0.09 0.07", "O 2.55 1.62 -0.54", "O -0.13 -3.02 -0.54", "O 1.24 -2.17 1.91", "O 2.50 0.01 1.91", "O 1.20 2.39 1.70", "O -1.47 -2.23 1.70", "Be 1.23 -0.71 -2.84", "O -2.82 1.63 -0.48", "O -1.49 2.42 1.72", "O -2.85 0.08 1.72", "O 2.62 0.08 -2.57", "O 1.24 -2.31 -2.57", "Be 2.55 1.62 2.28", "Be -0.13 -3.02 2.28", "Be 2.57 1.74 -2.20", "Be -0.22 -3.10 -2.20", "O 1.22 2.43 -2.71", "O -1.50 -2.27 -2.71", "Be -2.84 1.64 -2.15", "O -1.51 2.43 -2.70", "O -2.86 0.09 -2.70", "Be -2.85 1.64 2.27", "O 1.24 4.01 -0.49", "O -2.85 -3.08 -0.49", "O 2.71 -3.22 -0.63", "O 4.15 -0.74 -0.63", "O -0.15 1.67 3.98", "O -1.52 -0.71 3.98", "O 1.19 -0.69 4.10", "O -1.50 4.03 -0.48", "O -4.24 -0.71 -0.48", "Be -0.21 0.12 -4.36"], "highest_saddle": ["Sb 0.00 0.00 0.00", "O 1.46 0.15 1.16", "O -1.60 0.36 1.11", "O -0.15 -1.89 0.85", "O -0.19 1.27 -1.94", "Be 1.24 0.37 -2.05", "O 1.21 -1.28 -1.73", "Be 1.39 -1.40 1.51", "Be -0.78 1.60 1.76", "Be -1.57 0.37 -1.99", "Be -1.63 -1.32 1.47", "O -1.52 -1.25 -1.70", "Be -0.17 -2.09 -1.57", "O -0.21 2.59 0.65", "Be -0.18 2.73 -1.10", "Be 2.67 1.12 1.33", "O 2.54 1.11 -1.62", "O -0.18 1.13 3.06", "O 2.56 -2.07 0.68", "Be 2.57 -2.05 -0.99", "Be -3.02 1.13 1.29", "O -2.88 1.11 -1.61", "O -2.84 -1.99 0.68", "O 1.21 -1.31 3.06", "O -1.53 -1.27 3.03", "Be -2.88 -2.02 -0.99", "Be 1.23 0.32 3.46", "O 2.52 2.61 0.67", "Be -0.18 1.24 -3.54", "Be 2.52 2.65 -0.99", "Be -0.16 -3.59 1.24", "Be 1.20 3.40 1.22", "Be 1.24 -1.35 -3.40", "Be -1.56 0.29 3.55", "O 1.22 0.32 -3.71", "O -0.16 -3.61 -1.58", "O 1.18 3.44 -1.54", "O -2.87 2.64 0.66", "Be -1.56 -1.33 -3.38", "O 3.92 0.32 0.67", "Be 3.89 0.31 -0.98", "Be -1.59 3.52 1.16", "O -1.56 0.32 -3.71", "Be -2.87 2.66 -1.01", "Be -0.16 -2.06 3.52", "O -1.53 3.45 -1.55", "O 2.60 1.13 2.97", "Be 3.91 -1.24 1.22", "O -2.91 1.11 2.94", "O -0.17 -2.06 -3.75", "O -4.23 0.32 0.66", "O 3.87 -1.24 -1.53", "Be -4.22 0.31 -1.00", "Be 2.70 1.19 -3.29", "Be -0.11 2.70 3.54"]}, "notes_on_the_results": {"doubts": ["In r²SCAN a form with the displaced host atom further from the guest, or the host further rearranged, lies up to 0.1 eV below the lowest compact form. It isn't the zero here, so the barrier may be too low by that much, or the defect may break up before it travels."]}, "warnings_in_any_run_including_those_set_aside": {"cutoff_below_recommended": "The cutoff of 420 eV is below the recommended 500 eV.", "neb_end_point": "The first end point is at least 1.562 eV higher than another geometry on the same side of the energy maximum, so the barrier from this end point is underestimated."}, "run_times": ["a first look at one charge, with several r²SCAN relaxations side by side, in our DFT code (145 atoms): 141 s on 16 vCPUs (AMD EPYC).", "a stretch of the search, which is many r²SCAN relaxations and elastic bands, in our DFT code, 5 runs (145 to 433 atoms): 4,480 to 6,314 s each on 16 vCPUs (AMD EPYC).", "r²SCAN single point, in our DFT code, 2 runs (145 atoms): 19 to 26 s each on 16 vCPUs (AMD EPYC).", "r²SCAN single point, at the higher cutoff and on the finer mesh, in our DFT code, 7 runs (433 atoms): 69 to 97 s each on 16 vCPUs (AMD EPYC).", "relaxations in r²SCAN and then in HSE06, in our DFT code, 3 runs (145 atoms): 80 to 96 s each on 16 vCPUs (AMD EPYC).", "elastic bands in r²SCAN and then in HSE06, with their ends' relaxations, in our DFT code, 4 runs (145 atoms): 259 to 464 s each on 16 vCPUs (AMD EPYC).", "HSE06 single point, in our DFT code (145 atoms): 60 s on 16 vCPUs (AMD EPYC).", "r²SCAN single points that test a closed shell against spin-polarised states, in our DFT code, 3 runs (145 to 433 atoms): 64 to 190 s each on 16 vCPUs (AMD EPYC)."]}